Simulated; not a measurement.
{"formula": "Cs2KLuF6", "space_group": "Fm-3m", "property": "band gap", "method": {"name": "HSE06, without phonons or spin–orbit coupling, but for the values that name the coupling", "program": "dft"}, "notes": ["The change that spin–orbit coupling makes to the gap is from HSE06 made self-consistent with it.", "The remaining notes are on the crystal's structure and ground state.", "r²SCAN puts Lu's filled 4f levels above fluorine's 2p band, so a fluoride's gap can be too narrow in r²SCAN. In our tests two Lu fluorides' gaps lay 1.2 to 1.3 eV under those with Y in place of Lu, against 0.2 to 0.3 in HSE06."], "structure": {"cell": {"a": 9.364}, "sites": [["Cs", "8c", 0.25, 0.25, 0.25], ["K", "4a", 0, 0, 0], ["Lu", "4b", 0.5, 0.5, 0.5], ["F", "24e", 0.2728, 0, 0]], "relaxed_in": "r²SCAN", "starting_structure": "a guess, made by putting other elements into another crystal's structure, and relaxing or resizing it with learned potentials"}, "values": {"band_gap_eV": 8.5, "gap_type": "direct", "valence_top_at": "Γ", "conduction_bottom_at": "Γ", "least_direct_gap_eV": 8.5, "band_gap_with_spin_orbit_eV": 8.29, "least_direct_gap_with_spin_orbit_eV": 8.29}, "ground_state": {"method": "r²SCAN", "program": "dft", "energy_above_hull_meV_per_atom": 0, "band_gap_eV": 6.33, "magnetic_order": "none"}, "notes_on_the_results": {"on_the_method": {"known_error": "In our tests on 19 halides to which it gave over 6 eV, HSE06 was 2 eV narrower than the measured gap on average."}}, "run_times": {"this_property": ["HSE06 single point with band energies (10 atoms, 3×3×3 k-mesh, bands at 3 k-points): 10 s on 16 vCPUs (Intel Xeon).", "r²SCAN+SOC single point with band energies (10 atoms, 3×3×3 k-mesh, with a search for the band edges over many further k-points): 12 s on 16 vCPUs (Intel Xeon).", "HSE06+SOC single point (10 atoms, 3×3×3 k-mesh): 84 s on 16 vCPUs (Intel Xeon).", "Together these used 28 vCPU-minutes."]}}